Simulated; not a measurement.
{"formula": "BaSrAs", "space_group": "P2_1/m", "property": "plasma frequency and Fermi velocity", "method": {"name": "r²SCAN+rVV10", "program": "The DFT code and BoltzTraP2 26.3.1", "known_error": "In our tests on 28 metals, its plasma frequencies missed the measured ones by 13% in the median and were mostly too high, most of all in the magnets Fe and FeSn, at 1.7 and 2.6 times the measured."}, "notes": ["BoltzTraP2 interpolated the bands from 3959 irreducible k-points. The sums over the Fermi surface are at 300 K, without spin–orbit coupling. The plasma frequency is Drude's, unscreened. All electrons are taken to have one mean free path λ, which isn't calculated. Correlations that make electrons heavier are left out.", "These are the figures of the magnetic order that is given, and can change much with that order."], "caution": "The crystal's structure or ground state is in some doubt; see the notes after the results.", "structure": {"cell": {"a": 7.79, "b": 4.634, "c": 8.043, "beta": 92.78}, "sites": [["Ba", "2e", 0.2225, 0.25, 0.097], ["Sr", "2e", 0.7951, 0.25, 0.4107], ["As", "2e", 0.0056, 0.25, 0.7461]], "relaxed_in": "r²SCAN+rVV10", "starting_structure": "a calculated one from the Alexandria database"}, "values": {"plasma_frequency_eV": 1.6, "rms_fermi_velocity_1e5_m_per_s": 3.85, "resistivity_times_mean_free_path_1e-16_ohm_m2": 75.8, "lowest_plasma_frequency_eV": 0.72, "highest_plasma_frequency_eV": 2.4, "resistivity_times_mean_free_path_along_best_axis_1e-16_ohm_m2": 35.7, "resistivity_times_mean_free_path_along_worst_axis_1e-16_ohm_m2": 322, "spin_polarisation_of_current_percent": 28}, "ground_state": {"method": "r²SCAN+rVV10", "program": "dft", "energy_above_hull_meV_per_atom": 92, "magnetic_order": "ferromagnetic", "kind_of_order_is_decided_in_this_method": false}, "notes_on_the_results": {"notes": ["The plasma frequency is 2.40 eV along b, 1.19 at 4° from the normal to the ab plane and 0.72 at 4° from a, with a root mean square of 1.60.", "The resistivity times λ is 35.7 × 10⁻¹⁶ Ω m² along b, 117 normal to the ab plane and 322 along a, with a harmonic mean of 75.8.", "The mean plasma frequency is 1.28 eV for the majority spin and 0.96 eV for the minority spin, which add in squares. In these sums the two spins have 0.23 and 0.09 states per eV and atom, with root-mean-square velocities of 3.65 and 4.30 × 10⁵ m/s. With one relaxation time, the current's spin polarisation is 28%, in favour of the majority spin.", "The remaining notes are on the crystal's structure and ground state.", "The magnetic order is undecided, since no order with opposed spins was tried. DFT often gives a metal weak moments that the real one lacks, so this one's may not be real."]}, "run_times": {"this_property": ["r²SCAN+rVV10 single point with band energies, 11 runs (6 atoms, 320 k-points, spin-polarised): from 36 s (bands at 78 k-points) to 1.9 min (bands at 1,320 k-points) on 16 vCPUs, summing to 13 min.", "BoltzTraP2, band interpolation and Boltzmann transport, 4 runs (6 atoms, 6 bands): from 2 s (78 irreducible k-points) to 8 s (1,439 irreducible k-points) on 4 vCPUs (AMD EPYC), summing to 15 s.", "BoltzTraP2, band interpolation and Boltzmann transport (6 atoms, 6 bands, 3,959 irreducible k-points): 35 s on 32 vCPUs (Intel Xeon).", "Together these used 3.7 vCPU-hours."]}}